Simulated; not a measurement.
{"formula": "Rb3Dy3TeS8", "space_group": "R-3m", "property": "Bader charges", "method": {"name": "r²SCAN+rVV10, with Bader's analysis of the density", "program": "our DFT code", "known_error": "In our tests on ten compounds of lanthanides with 4f in the core, our DFT code's charge on the lanthanide was 0.03 to 0.08 e higher than VASP's, and no other element's differed by more."}, "notes": ["Sites are numbered by element in the order of the structure's list, and are given only where an element's atoms differ by 0.05 e or more.", "A Bader charge is not an oxidation state: in a salt it's usually smaller, and in an alloy it also counts how the atoms share the space.", "Our own script averages the atoms' charges, and gives any maximum of the density on a bond between two like atoms of a non-metal or metalloid to those atoms.", "The values leave out spin–orbit coupling.", "The remaining notes are on the crystal's structure and ground state.", "Dy is calculated as trivalent, with its 4f electrons held in the core, so their moment and levels are left out. Its PAW file is pslibrary's, regenerated with an added f projector that was set by agreement with VASP.", "The gap in r²SCAN+rVV10 is usually too narrow, but the 4f levels that are left out, above all Pr's and Tb's, can really lie inside a wide gap, and make the real one narrower still.", "The ground state's values with spin–orbit coupling are our DFT code's without it, plus the changes that VASP finds in r²SCAN, since our DFT code can't add it with our PAW files that hold 4f electrons in the core."], "structure": {"cell": {"a": 7.967, "c": 23.177}, "sites": [["Rb", "9d", 0.5, 0, 0.5], ["Dy", "9e", 0.5, 0, 0], ["Te", "3a", 0, 0, 0], ["S", "6c", 0, 0, 0.2694], ["S", "18h", 0.163, 0.837, 0.0632]], "relaxed_in": "r²SCAN+rVV10", "starting_structure": "a calculated one from the Alexandria database"}, "values": {"mean_charges_e": {"Rb": 0.81, "Dy": 1.96, "Te": 1.29, "S": -1.2}, "charges_of_unlike_sites_e": {"S1": -1.37, "S2": -1.15}, "mean_basin_volumes_Å3": {"Rb": 27.8, "Dy": 15.8, "Te": 19.7, "S": 32.5}}, "ground_state": {"method": "r²SCAN+rVV10", "program": "our DFT code", "energy_above_hull_meV_per_atom": 14, "magnetic_order_without_4f_moments": "none"}, "notes_on_the_results": {"notes": ["The basins leave out 3% of the cell, where the density is under 0.001 electrons per bohr³."]}, "run_times": {"this_property": ["Our DFT code, r²SCAN+rVV10 single point with Bader charges (15 atoms, 108 k-points): 69 s on 4 vCPUs (Intel Xeon)."]}}